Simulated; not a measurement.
{"step": "Rh(cyclo[C(CH2)CHCHCHCH])* → Rh* + cyclo[C(CH2)CHCHCHCH]*", "face": "Rh(100)", "about": "Part of a network of reactions for the thermal atomic layer deposition of Rh on itself. The slab was cut from the crystal at rev-vdW-DF2's lattice (a = 3.811 Å), and is 7.6 Å thick, with its lowest 60% of atoms held. In rev-vdW-DF2 its surface energy is 14% above that of the lowest face that was tried, (111). In rev-vdW-DF2's tests of this slab with Cl, CO and an adatom, a finer k-mesh than the energies' moved an energy of adsorption by up to 0.01 eV (0.6%), a wider cell (where the site was the same) by 0.007 eV (0.4%), and more held layers by 0.02 eV (1.1%), where the percentages are of those energies' mean size.", "method": "Plane-wave PAW DFT in our DFT code. rev-vdW-DF2 made the structures and vibrations, from starts that learned potentials proposed, and r²SCAN+rVV10, optB88-vdW and RPBE are single points on those structures. optB88-vdW is close kin to rev-vdW-DF2, so their agreement shows little, and RPBE has no dispersion, so it binds large fragments too weakly. A star marks what is adsorbed. Each fragment is alone in its cell on a clean face, where a film that grows is crowded and rough. Energies are electronic, with no zero-point energy unless they say so. The slab is Rh80, with its lowest 48 atoms held, in a cell of 1.16 nm² by 25 Å, with a dipole correction. Its k-mesh is 2×2 shifted for structures and 3×3 for energies, which are extrapolated from a Gaussian smearing of 0.2 eV. Each energy had a search for lower electronic states. rev-vdW-DF2's also tested for a magnet, and the other methods have spin only where it found one. Wavenumbers are with the slab held still, so by the reduced mass the stretch of a bond to one of its atoms is too low, by up to about half where that atom is much the lighter. Reactants and products are each at their lowest found, and apart, from runs that aren't among those timed here. Atoms count as bonded within 1.22 times the sum of their covalent radii plus 0.1 Å, and hollows of different stacking aren't told apart.", "search": "The learned potential PET-MAD began 64 scans, and refined the lowest, which it also tried at 24 other places. Another learned potential climbed from 32 copies of the lowest tops. DFT tried 1 of the lowest paths, and a lower one may exist. Moves between sites and conformers are taken to be faster than the step. One calculator jumped between all these structures, which is the likely cause of any warning on its trajectory's energy.", "known_errors": ["Against 15 barriers of small molecules on Ru, Rh, Ir and NiAl, derived from measurements (three are those of functionals that match molecular beams, one of them RPBE), the mean absolute error was 0.41 eV (46% of the mean size) in rev-vdW-DF2, 0.50 (55%) in r²SCAN+rVV10, 0.35 (39%) in optB88-vdW and 0.16 (18%) in RPBE. On average rev-vdW-DF2 put the 7 from the gas 0.56 eV (77%) too low, the 5 splittings on the surface 0.29 eV (31%) too low and the 3 recombinations 0.28 eV (22%) too high. In rev-vdW-DF2, 29 differences between them of over 0.2 eV (0.87 on average) were 58% off, and 86% had the right sign. So rev-vdW-DF2 missed our pass mark (0.2 eV and 25%, with differences under 50% off and 85% right in sign). RPBE met it. Trends between faces are barely tested. No measured case had a halogen, a precursor or a large ligand, or was on Mo or a silicide.", "In all 26 whole reactions that were checked against tabulated enthalpies (of metal halides, carbonyls and RuO₄), all four methods put the way from the gaseous precursor to the film too far uphill, by a mean 1.6 to 1.9 eV a molecule (47% to 57% of the mean size). Their spread doesn't show this error, and how it's shared among the steps is unknown.", "A random 162 steps were searched again on PET-MAD alone, about three times as hard and from another seed. In rev-vdW-DF2 its top was over 0.1 eV lower (about 14% of a typical barrier) in 24, and that much higher in 11. Only 10 of the lower ones were converged saddles that lead to the products, and those were at most 0.5 eV lower.", "As a test of the program alone, VASP made r²SCAN+rVV10 single points on the same structures for 1099 steps of smaller fragments without spin. Its barriers differed from our DFT code's by a mean 0.004 eV (0.6% of their mean size), and by at most 0.03."], "outcome": "The top is a saddle that was converged on DFT's forces, with a negative curvature along its mode. DFT relaxations from its two sides gave the structures before and after it. Those could stop at 0.05 eV/Å, so either may be a shelf and no true minimum.", "top_above_the_reactants_eV": {"rev-vdW-DF2": 0.69, "r²SCAN+rVV10": 0.65, "optB88-vdW": 0.7, "RPBE": 0.75, "range": "0.10 eV, 14% of their mean size (0.05 eV without RPBE)"}, "reaction_energy_eV": {"rev-vdW-DF2": -0.04, "r²SCAN+rVV10": -0.03, "optB88-vdW": -0.08, "RPBE": -0.09, "range": "0.06 eV, of values near zero (0.05 eV without RPBE)", "signs": "too near zero to tell"}, "rates": {"about": "By transition-state theory, at kT/h over the highest in free energy of the top and the two sides, with no tunnelling, diffusion or count of equivalent paths. Where two fragments meet, a constant is per site, and is to be multiplied by both coverages. The adsorbate's atoms vibrate harmonically on a rigid slab, with imaginary modes and those under 50 cm⁻¹ raised to that, which understates the entropy of what is loosely bound.", "°C": [200, 300, 400], "forward": {"rev-vdW-DF2_zero_point_change_to_the_top_eV": -0.02, "rev-vdW-DF2_prefactor_over_the_top_at_300_°C_per_s": "2.4e+12", "log10_rate_constant_per_s": {"rev-vdW-DF2": [5.2, 6.5, 7.4], "r²SCAN+rVV10": [5.6, 6.8, 7.6], "optB88-vdW": [5.1, 6.4, 7.3], "RPBE": [4.5, 5.9, 6.9], "range": [1.1, 0.9, 0.7], "range_without_RPBE": [0.5, 0.4, 0.3]}}, "backward": {"rev-vdW-DF2_zero_point_change_to_the_top_eV": -0.04, "rev-vdW-DF2_prefactor_over_the_top_at_300_°C_per_s": "1.7e+12", "log10_rate_constant_per_s": {"rev-vdW-DF2": [4.9, 6.1, 7.1], "r²SCAN+rVV10": [5.4, 6.6, 7.4], "optB88-vdW": [4.3, 5.7, 6.7], "RPBE": [3.6, 5.1, 6.2], "range": [1.8, 1.5, 1.2], "range_without_RPBE": [1.1, 0.9, 0.7]}}}, "in_rev-vdW-DF2": {"apart": {"Rh(cyclo[C(CH2)CHCHCHCH])*": "Rh to 4 Rh; C to 1 Rh (×5)", "Rh*": "Rh to 4 Rh", "cyclo[C(CH2)CHCHCHCH]*": "C to 1 Rh (×6)"}, "along_the_path": {"before": {"eV_against_the_top_on_the_structures_mesh": -0.66, "parting_Rh1–C2_Å": 2.06, "bonded": "Rh to 4 Rh; C to 1 Rh (×5)"}, "top": {"eV_against_the_top_on_the_structures_mesh": 0.0, "parting_Rh1–C2_Å": 2.42, "bonded": "Rh to 4 Rh; C to 1 Rh (×5); C to 2 Rh"}, "after": {"eV_against_the_top_on_the_structures_mesh": -0.46, "parting_Rh1–C2_Å": 3.15, "bonded": "Rh to 4 Rh; C to 1 Rh (×6)"}}, "at_the_top": {"bonds_to_the_slab_Å": {"Rh1–Rh(s)": [2.5, 2.52, 2.56, 2.58], "C2–Rh(s)": [2.15], "C5–Rh(s)": [2.52, 2.53], "C6–Rh(s)": [2.09], "C8–Rh(s)": [2.32], "C10–Rh(s)": [2.17], "C12–Rh(s)": [2.15]}, "own_bonds_Å": {"Rh1–C2": 2.42, "C2–C5": 1.44, "C5–C6": 1.46, "C6–C8": 1.45, "C8–C10": 1.48, "C5–C12": 1.48, "C10–C12": 1.45}, "bader_charge_e": -0.26, "bader_charges_e": {"Rh1": 0.02, "C2": -0.14, "C5": -0.05, "C6": -0.09, "C8": -0.12, "C10": -0.09, "C12": -0.1}, "work_function_eV": {"clean": 5.37, "with_it": 4.4}, "d_band_centre_of_the_bonded_atoms_when_clean_eV": -1.69, "largest_move_of_a_slab_atom_Å": 0.21, "wavenumbers_cm-1": "40i 105 123 134 146 172 274 290 358 388 425 558 595 612 703 714 755 760 798 852 878 934 947 977 1013 1043 1193 1199 1262 1268 1315 1337 1398 2602 3007 3027 3057 3068 3076", "structure_Å": "Rh1 0.00 0.00 1.71; C2 1.84 -1.46 2.31; H3 2.67 -0.80 2.60; H4 0.93 -1.31 2.97; C5 2.17 -2.84 2.13; C6 1.25 -3.97 2.17; H7 0.23 -3.91 2.55; C8 2.02 -5.19 2.02; H9 1.66 -6.16 2.36; C10 3.46 -4.83 2.05; H11 4.20 -5.49 2.51; C12 3.55 -3.38 2.09; H13 4.37 -2.84 2.57; Rh(s) -1.29 -1.39 0.04; Rh(s) -1.28 1.35 0.04; Rh(s) 1.53 -1.38 0.18; Rh(s) 1.45 1.34 0.04; Rh(s) 1.37 -4.10 0.08; Rh(s) 4.14 -4.08 0.14"}}, "doubts": ["Some of these results are doubtful; see the notes after them."], "notes_on_the_results": {"doubts": ["Rh(cyclo[C(CH2)CHCHCHCH])* has a ring that lies on the slab, and holds its Rh by only one carbon, so it's well on the way to splitting."]}, "run_times": ["a search for a fragment's poses with the learned potential PET-MAD (93 atoms): 745 s on 16 vCPUs (Intel Xeon).", "a search for a step's saddles with the learned potential PET-MAD (93 atoms): 1,828 s on 16 vCPUs (Intel Xeon).", "rev-vdW-DF2 search for a saddle and its ends in our DFT code, with the learned potential PET-MAD choosing the steps (93 atoms): 1,200 s on 16 vCPUs (Intel Xeon).", "rev-vdW-DF2 relaxation of a slab in our DFT code (80 atoms): 67 s on 16 vCPUs (Intel Xeon).", "rev-vdW-DF2 single point on a slab in our DFT code, with a search for lower electronic states, 3 runs (80 to 93 atoms): 36 to 772 s each on 16 vCPUs (AMD EPYC, Intel Xeon).", "r²SCAN+rVV10 single point on a slab in our DFT code, with a search for lower electronic states, 2 runs (80 to 93 atoms): 157 to 251 s each on 16 vCPUs (AMD EPYC).", "optB88-vdW single point on a slab in our DFT code, with a search for lower electronic states, 2 runs (80 to 93 atoms): 77 to 129 s each on 16 vCPUs (AMD EPYC, Intel Xeon).", "RPBE single point on a slab in our DFT code, with a search for lower electronic states, 2 runs (80 to 93 atoms): 87 to 153 s each on 16 vCPUs (AMD EPYC, Intel Xeon).", "searches for saddles and their ends with a learned potential, and not DFT (93 atoms): 19 s on one shared H100.", "rev-vdW-DF2 force constants of an adsorbate by finite differences in our DFT code, 3 runs (93 atoms): 510 to 767 s each on 16 vCPUs (AMD EPYC)."]}